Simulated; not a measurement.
{"formula": "Bi2(SeO3)3", "space_group": "P2_1/c", "property": "phonon spectrum", "method": {"name": "harmonic phonons by finite displacements in r²SCAN", "program": "The DFT code for the forces and phonopy 4.13 for the interpolation, with our own scripts for the force constants and sums", "known_error": "In our tests of r²SCAN on insulators without moments, the highest optical frequency at Γ, without any longitudinal shift, was typically 1.3% from the measured one (91 crystals) and the entropy at 298 K 1.2% (62), with nine in ten within about 6 and 4%, but one soft polar mode was 30% too low."}, "notes": ["The force constants are from frozen waves at 8 distinct wavevectors, on a superlattice that is at least 9 Å across.", "The LO–TO splitting is from Born charges and ε∞ found by perturbation theory with r²SCAN.", "The optical frequencies at Γ are without the shift of the longitudinal modes.", "On a superlattice under 10 Å across the displacements may be off by 5% or more, since it has few of the long waves on which they rest.", "The sums over the modes are given whether or not the crystal survives to each temperature, and leave out anharmonicity and thermal expansion.", "An instability between the calculated wavevectors could be missed, as could a weak one to a uniform strain.", "The Debye temperature is that of a Debye spectrum with the same mean frequency, and can lie far from the usual one, which rests on the sound waves.", "The dispersion's lines are in the reciprocal axes of the conventional cell, and run from Γ up to the wave that doubles the primitive cell. A point with * is interpolated, which is least sure for the lowest branches, and can make a real mode imaginary. At ζ = 0 the longitudinal modes have their shift for that direction. On a superlattice under 10 Å across, a low mode with * can be off by half or more, as one was in our test of HfVGe. Only the lowest and the highest modes are listed, and … stands for the rest.", "Wavevectors q are in the reciprocal axes of the conventional cell.", "The vibrations are calculated without spin–orbit coupling, which can shift them with such heavy atoms.", "The remaining notes are on the crystal's structure and ground state.", "With spin–orbit coupling a gap in r²SCAN is usually too narrow, so it needn't be nearer the real one than the gap without."], "caution": "The crystal's structure or ground state is in some doubt; see the notes after the results.", "structure": {"cell": {"a": 13.543, "b": 4.735, "c": 15.402, "beta": 117.67}, "sites": [["Bi", "4e", 0.1534, 0.1377, 0.3439], ["Bi", "4e", 0.3313, 0.1332, 0.6887], ["Se", "4e", 0.0682, 0.7165, 0.1234], ["Se", "4e", 0.3293, 0.6224, 0.5185], ["Se", "4e", 0.4286, 0.5934, 0.8673], ["O", "4e", 0.0452, 0.6505, 0.7181], ["O", "4e", 0.057, 0.0506, 0.4326], ["O", "4e", 0.1567, 0.0551, 0.6827], ["O", "4e", 0.2131, 0.7039, 0.4109], ["O", "4e", 0.288, 0.6789, 0.6061], ["O", "4e", 0.2976, 0.0359, 0.293], ["O", "4e", 0.3179, 0.2377, 0.0102], ["O", "4e", 0.4127, 0.5573, 0.3395], ["O", "4e", 0.4892, 0.0337, 0.3003]], "relaxed_in": "r²SCAN", "starting_structure": "a measured one from the Crystallography Open Database"}, "values": {"has_imaginary_modes": false, "highest_frequency_cm-1": 826, "optical_frequencies_at_gamma_cm-1": [24, 35, 36, 41, 44, 47, 50, 51, 55, 56, 58, 61, 62, 64, 65, 66, 67, 68, 73, 73, 75, 84, 86, 92, 95, 98, 99, 101, 101, 102, 105, 106, 106, 110, 112, 113, 114, 114, 119, 120, 124, 124, 125, 126, 131, 131, 132, 134, 135, 142, 143, 145, 145, 146, 149, 153, 153, 160, 162, 163, 165, 165, 167, 169, 171, 173, 180, 180, 182, 183, 191, 192, 193, 199, 208, 210, 210, 227, 230, 233, 244, 247, 247, 253, 255, 266, 267, 268, 270, 273, 279, 283, 284, 326, 330, 335, 336, 336, 337, 345, 345, 353, 354, 357, 359, 390, 391, 396, 402, 417, 418, 418, 422, 425, 425, 426, 427, 437, 438, 444, 446, 457, 459, 473, 483, 485, 486, 491, 505, 641, 654, 654, 655, 673, 673, 676, 676, 677, 681, 688, 691, 697, 702, 704, 717, 721, 727, 730, 733, 746, 751, 765, 770, 784, 786, 787, 789, 800, 802, 802, 804, 804, 816, 821, 821], "highest_longitudinal_frequency_at_gamma_cm-1": 822, "frequencies_at_zone_boundary_cm-1": {"q = (0, 0, 1/2)": [17, 17, 26, 26, 32, 32, 38, 38, 43, 43, 55, 55, 57, 57, 60, 60, 62, 62, 66, 66, 75, 75, 77, 77, 83, 83, 90, 90, 103, 103, 104, 104, 106, 106, 109, 109, 110, 110, 112, 112, 116, 116, 120, 120, 125, 125, 128, 128, 132, 132, 138, 138, 141, 141, 146, 146, 151, 151, 158, 158, 162, 162, 164, 164, 166, 166, 171, 171, 180, 180, 185, 185, 191, 191, 193, 193, 200, 200, 212, 212, 232, 232, 244, 244, 251, 251, 253, 253, 266, 266, 270, 270, 276, 276, 284, 284, 332, 332, 335, 335, 337, 337, 345, 345, 352, 352, 360, 360, 390, 390, 402, 402, 416, 416, 422, 422, 425, 425, 426, 426, 442, 442, 443, 443, 458, 458, 482, 482, 493, 493, 498, 498, 652, 652, 656, 656, 674, 674, 676, 676, 680, 680, 689, 689, 700, 700, 719, 719, 726, 726, 740, 740, 747, 747, 772, 772, 785, 785, 789, 789, 802, 802, 803, 803, 815, 815, 821, 821], "q = (1/2, 0, 1/2)": [19, 19, 26, 26, 36, 36, 42, 42, 50, 50, 53, 53, 56, 56, 61, 61, 63, 63, 65, 65, 71, 71, 76, 76, 91, 91, 94, 94, 101, 101, 104, 104, 107, 107, 108, 108, 109, 109, 114, 114, 116, 116, 122, 122, 124, 124, 130, 130, 134, 134, 138, 138, 141, 141, 145, 145, 150, 150, 156, 156, 159, 159, 165, 165, 166, 166, 174, 174, 180, 180, 185, 185, 191, 191, 196, 196, 207, 207, 218, 218, 230, 230, 237, 237, 249, 249, 259, 259, 267, 267, 269, 269, 279, 279, 283, 283, 327, 327, 336, 336, 338, 338, 347, 347, 352, 352, 361, 361, 390, 390, 401, 401, 419, 419, 422, 422, 423, 423, 426, 426, 437, 437, 446, 446, 463, 463, 469, 469, 494, 494, 509, 509, 647, 647, 655, 655, 673, 673, 676, 676, 686, 686, 697, 697, 704, 704, 717, 717, 726, 726, 735, 735, 756, 756, 763, 763, 786, 786, 790, 790, 802, 802, 805, 805, 813, 813, 821, 821], "q = (1/2, 0, 0)": [22, 26, 28, 28, 37, 37, 41, 43, 44, 50, 51, 54, 54, 56, 56, 58, 61, 62, 63, 66, 73, 73, 75, 77, 90, 92, 93, 98, 99, 100, 101, 102, 104, 106, 106, 108, 110, 112, 114, 116, 118, 118, 118, 120, 124, 125, 129, 129, 132, 133, 136, 137, 142, 145, 145, 149, 149, 153, 155, 157, 162, 162, 162, 165, 166, 166, 173, 174, 177, 185, 186, 186, 192, 192, 193, 196, 204, 209, 212, 212, 226, 236, 237, 243, 244, 259, 259, 260, 266, 266, 268, 270, 278, 280, 280, 281, 327, 331, 334, 338, 338, 341, 344, 349, 350, 354, 357, 364, 390, 390, 398, 405, 418, 418, 420, 422, 423, 423, 426, 427, 440, 441, 445, 447, 463, 465, 466, 469, 490, 498, 501, 507, 640, 653, 654, 654, 673, 674, 674, 676, 683, 687, 691, 700, 703, 703, 716, 721, 725, 731, 733, 741, 750, 759, 761, 774, 785, 786, 792, 793, 802, 802, 804, 805, 805, 815, 821, 822], "q = (0, 1/2, 0)": [45, 45, 49, 49, 53, 53, 54, 54, 56, 56, 59, 59, 62, 62, 64, 64, 68, 68, 71, 71, 82, 82, 84, 84, 92, 92, 96, 96, 101, 101, 105, 105, 108, 108, 112, 112, 116, 116, 116, 116, 122, 122, 124, 124, 125, 125, 129, 129, 131, 131, 134, 134, 138, 138, 141, 141, 146, 146, 148, 148, 154, 154, 158, 158, 162, 162, 169, 169, 173, 173, 177, 177, 184, 184, 192, 192, 201, 201, 205, 205, 236, 236, 238, 238, 251, 251, 254, 254, 266, 266, 267, 267, 274, 274, 279, 279, 324, 324, 335, 335, 337, 337, 342, 342, 360, 360, 364, 364, 392, 392, 394, 394, 422, 422, 426, 426, 429, 429, 436, 436, 445, 445, 451, 451, 465, 465, 469, 469, 489, 489, 492, 492, 640, 640, 648, 648, 676, 676, 679, 679, 684, 684, 689, 689, 690, 690, 695, 695, 724, 724, 731, 731, 761, 761, 771, 771, 788, 788, 793, 793, 802, 802, 807, 807, 811, 811, 824, 824], "q = (0, 1/2, 1/2)": [45, 45, 47, 47, 54, 54, 54, 54, 57, 57, 58, 58, 62, 62, 65, 65, 66, 66, 71, 71, 84, 84, 84, 84, 90, 90, 98, 98, 100, 100, 107, 107, 108, 108, 113, 113, 117, 117, 118, 118, 120, 120, 122, 122, 124, 124, 128, 128, 133, 133, 134, 134, 139, 139, 140, 140, 146, 146, 149, 149, 155, 155, 156, 156, 165, 165, 165, 165, 174, 174, 175, 175, 186, 186, 190, 190, 201, 201, 204, 204, 236, 236, 237, 237, 253, 253, 253, 253, 266, 266, 266, 266, 275, 275, 277, 277, 324, 324, 335, 335, 339, 339, 340, 340, 360, 360, 364, 364, 393, 393, 394, 394, 422, 422, 426, 426, 430, 430, 434, 434, 448, 448, 448, 448, 465, 465, 470, 470, 488, 488, 493, 493, 642, 642, 646, 646, 677, 677, 678, 678, 686, 686, 687, 687, 690, 690, 696, 696, 724, 724, 731, 731, 763, 763, 769, 769, 788, 788, 793, 793, 802, 802, 807, 807, 811, 811, 824, 824], "q = (1/2, 1/2, 1/2)": [46, 46, 49, 49, 53, 53, 55, 55, 58, 58, 58, 58, 62, 62, 66, 66, 71, 71, 71, 71, 81, 81, 83, 83, 91, 91, 98, 98, 101, 101, 105, 105, 109, 109, 109, 109, 115, 115, 117, 117, 119, 119, 123, 123, 127, 127, 131, 131, 133, 133, 134, 134, 138, 138, 144, 144, 148, 148, 149, 149, 157, 157, 158, 158, 166, 166, 169, 169, 171, 171, 174, 174, 188, 188, 193, 193, 201, 201, 204, 204, 236, 236, 238, 238, 253, 253, 253, 253, 266, 266, 267, 267, 272, 272, 276, 276, 324, 324, 335, 335, 337, 337, 342, 342, 360, 360, 364, 364, 392, 392, 394, 394, 422, 422, 426, 426, 430, 430, 436, 436, 447, 447, 448, 448, 466, 466, 466, 466, 489, 489, 494, 494, 640, 640, 646, 646, 677, 677, 679, 679, 685, 685, 688, 688, 693, 693, 699, 699, 722, 722, 727, 727, 763, 763, 770, 770, 787, 787, 793, 793, 802, 802, 808, 808, 810, 810, 824, 824], "q = (1/2, 1/2, 0)": [47, 47, 48, 48, 52, 52, 55, 55, 58, 58, 60, 60, 62, 62, 64, 64, 69, 69, 71, 71, 82, 82, 83, 83, 91, 91, 97, 97, 102, 102, 104, 104, 109, 109, 112, 112, 113, 113, 118, 118, 120, 120, 122, 122, 126, 126, 131, 131, 133, 133, 138, 138, 139, 139, 142, 142, 146, 146, 148, 148, 155, 155, 162, 162, 166, 166, 169, 169, 171, 171, 174, 174, 188, 188, 195, 195, 201, 201, 204, 204, 236, 236, 239, 239, 251, 251, 252, 252, 267, 267, 268, 268, 273, 273, 275, 275, 324, 324, 334, 334, 338, 338, 343, 343, 360, 360, 364, 364, 391, 391, 395, 395, 422, 422, 426, 426, 430, 430, 435, 435, 447, 447, 450, 450, 465, 465, 466, 466, 490, 490, 494, 494, 641, 641, 645, 645, 677, 677, 679, 679, 684, 684, 689, 689, 694, 694, 699, 699, 722, 722, 727, 727, 760, 760, 771, 771, 787, 787, 795, 795, 802, 802, 808, 808, 811, 811, 824, 824]}, "dispersion_cm-1": {"(ζ, 0, 0)": {"ζ = 0": [0, 0, 0, 24, 35, 36, 41, 44, 47, 50, 52, 55, 56, 58, 61, 62, 64, "…", 804, 805, 816, 821, 821], "ζ = 1/4*": [13, 14, 22, 31, 34, 38, 41, 42, 43, 51, 52, 54, 54, 57, 59, 60, "…", 804, 805, 815, 821, 821], "ζ = 1/2": [22, 25, 28, 28, 37, 37, 41, 43, 44, 50, 51, 54, 54, 56, 56, 58, 61, "…", 805, 805, 815, 821, 822]}, "(0, ζ, 0)": {"ζ = 0": [0, 0, 0, 24, 35, 36, 41, 44, 47, 50, 51, 55, 57, 58, 61, 62, 64, "…", 804, 805, 821, 821, 822], "ζ = 1/4*": [23, 27, 35, 42, 43, 47, 48, 48, 49, 51, 54, 57, 59, 62, 64, "…", 806, 808, 816, 823, 826], "ζ = 1/2": [45, 45, 49, 49, 53, 53, 54, 54, 56, 56, 59, 59, 62, 62, 64, 64, 68, 68, 71, 71, 82, 82, 84, 84, 92, 92, 96, 96, 101, 101, "…", 793, 793, 802, 802, 807, 807, 811, 811, 824, 824]}, "(0, 0, ζ)": {"ζ = 0": [0, 0, 0, 24, 35, 36, 41, 44, 47, 50, 51, 55, 56, 58, 61, 62, 64, "…", 804, 814, 816, 821, 821], "ζ = 1/4*": [8, 14, 18, 22, 33, 35, 39, 42, 44, 49, 52, 56, 56, 57, 60, "…", 803, 804, 814, 815, 821, 821], "ζ = 1/2": [17, 17, 26, 26, 32, 32, 38, 38, 43, 43, 55, 55, 57, 57, 60, 60, 62, 62, 66, 66, 75, 75, 77, 77, 83, 83, 90, 90, 103, 103, "…", 789, 789, 802, 802, 803, 803, 815, 815, 821, 821]}}, "density_of_states": {"bin_width_cm-1": 50, "percent_of_modes": [4, 13, 17, 12, 5, 6, 5, 4, 8, 5, 0, 0, 2, 7, 4, 5, 5]}, "mean_frequency_cm-1": 325, "mean_frequency_by_element_cm-1": {"Bi": 92, "Se": 251, "O": 402}, "debye_temperature_of_the_mean_frequency_K": 624, "widest_gap_cm-1": 125, "branch_groups": [{"branches": 96, "range_cm-1": [0, 288], "kinetic_energy_percent": {"O": 48, "Se": 27, "Bi": 25}}, {"branches": 12, "range_cm-1": [324, 368], "kinetic_energy_percent": {"O": 91}}, {"branches": 24, "range_cm-1": [390, 512], "kinetic_energy_percent": {"O": 85, "Se": 14}}, {"branches": 4, "range_cm-1": [637, 659], "kinetic_energy_percent": {"O": 84, "Se": 16}}, {"branches": 32, "range_cm-1": [673, 826], "kinetic_energy_percent": {"O": 85, "Se": 15}}], "zero_point_energy_meV_per_atom": 60.5, "vibrational_free_energy_meV_per_atom": {"50 K": 60, "100 K": 57, "200 K": 42, "298 K": 20, "600 K": -85, "1000 K": -281}, "vibrational_entropy_J_per_K_mol_atoms": {"50 K": 3.3, "100 K": 8.9, "200 K": 18.3, "298 K": 25.5, "600 K": 40.6, "1000 K": 52.7}, "isochoric_heat_capacity_J_per_K_mol_atoms": {"50 K": 5.5, "100 K": 10.7, "200 K": 16.4, "298 K": 19.6, "600 K": 23.2, "1000 K": 24.3}, "isochoric_specific_heat_at_298_K_J_per_g_K": 0.343, "mean_on_site_force_constant_N_per_m": {"Bi": 157, "Se": 533, "O": 206}, "rms_displacement_along_one_axis_at_298_K_Å": {"Bi": 0.104, "Se": 0.103, "O": 0.126}, "rms_displacement_along_one_axis_at_0_K_Å": {"Bi": 0.035, "Se": 0.041, "O": 0.066}, "rms_displacement_by_axis_at_298_K_Å": {"Bi": {"a": 0.101, "b": 0.097, "c": 0.108}, "Se": {"a": 0.099, "b": 0.102, "c": 0.103}, "O": {"a": 0.123, "b": 0.123, "c": 0.129}}}, "measured": ["Measured on Bi2Se3O9 (phase not stated): standard entropy 392 J/(mol K), or 28 J/(K·mol of atoms) (polycrystal, 298.15 K, decomposition equilibrium).", "Measured on Bi2(SeO3)3 (phase not stated): standard entropy 392 J/(mol K), or 28 J/(K·mol of atoms) (298.15 K, uncertainty 38, not a recommended value, decomposition vapour pressure)."], "ground_state": {"method": "r²SCAN", "program": "dft", "energy_above_hull_meV_per_atom": 0, "magnetic_order": "none"}, "notes_on_the_results": {"notes": ["The zone's boundary is listed only where a wave doubles the cell. The softest mode there has 58% of its kinetic energy on Bi, 26% on Se and 16% on O, and moves the atoms mostly along a.", "The remaining notes are on the crystal's structure and ground state.", "The ground state's band edges weren't searched for again with spin–orbit coupling, so its gap with that may be too wide.", "Without spin–orbit coupling, a wide gap in r²SCAN of an oxide of Bi is typically within about 10% of the measured edge of absorption."]}, "run_times": {"this_property": ["r²SCAN single point, 381 runs: from 48 s (56 atoms, 24 k-points) to 4.5 min (112 atoms, 12 k-points) on 16 vCPUs, summing to 13 h.", "r²SCAN DFPT permittivity and Born charges with their ground state (56 atoms, 15 k-points, further k-points of its own for the field's response): 77 s on 16 vCPUs (AMD EPYC).", "phonopy, phonon spectrum and thermal properties from given force constants (56 atoms): 19 s on 4 vCPUs (AMD EPYC).", "phonopy, phonon density of states from given force constants (56 atoms): 6 s on 4 vCPUs (AMD EPYC).", "phonopy, phonon dispersion from given force constants (56 atoms): 3 s on 4 vCPUs (AMD EPYC).", "Together these used 213 vCPU-hours."]}}